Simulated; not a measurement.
{"formula": "K3PO3S", "space_group": "P2_1/m", "property": "effective masses", "method": {"name": "r²SCAN without spin–orbit coupling or phonons, as the bare bands' conductivity masses, averaged over each edge's carriers at 300 K", "program": "The DFT code and BoltzTraP2 26.3.1", "known_error": "We have no test on bands as narrow as its holes', whose masses depend strongly on the functional, and whose real carriers often hop as small polarons, while in our tests the electrons' masses of 12 semiconductors were 8% off HSE06's."}, "notes": ["A carrier's mass is the harmonic mean over directions.", "The distance to the next band is the least at one k-point, among the states within 0.1 eV of the edge.", "Values are capped at 50 mₑ. A heavier mass is only rough, and the interpolation's noise can make it far too light.", "Coordinates of k are in the reciprocal axes of the conventional cell.", "The remaining notes are on the crystal's structure and ground state.", "The gap in r²SCAN is typically 20 to 30% too narrow, by our tests."], "values": {"electron_mass_mₑ": 0.45, "electron_masses_by_direction_mₑ": {"at 14° from [10−1]": 0.42, "along b": 0.46, "at 3° from [101]": 0.49}, "electron_density_of_states_mass_mₑ": 0.45, "effective_density_of_conduction_states_at_300_K_per_cm3": 7.5e+18, "conduction_bottom_at": "Γ", "distance_to_the_next_conduction_band_eV": 1.02, "hole_mass_mₑ": 14, "hole_masses_by_direction_mₑ": {"along b": 6.3, "at 16° from a": 22, "at 16° from the normal to the ab plane": "over 50"}, "hole_density_of_states_mass_mₑ": 15, "effective_density_of_valence_states_at_300_K_per_cm3": 1.5e+21, "valence_top_at": "zone-boundary point k = (0.5, 0, −0.5)", "distance_to_the_next_valence_band_eV": 0.0}, "structure": {"cell": {"a": 6.347, "b": 5.754, "c": 8.6, "beta": 101.45}, "sites": [["K", "2e", 0.1781, 0.25, 0.0314], ["K", "2e", 0.2502, 0.25, 0.5055], ["K", "2e", 0.7168, 0.25, 0.2328], ["P", "2e", 0.8167, 0.25, 0.7058], ["O", "2e", 0.7018, 0.25, 0.5315], ["O", "4f", 0.0463, 0.5306, 0.2517], ["S", "2e", 0.5826, 0.25, 0.848]], "relaxed_in": "r²SCAN", "starting_structure": "a calculated one from the Open Quantum Materials Database"}, "ground_state": {"method": "r²SCAN", "program": "dft", "energy_above_hull_meV_per_atom": 0, "magnetic_order": "none"}, "notes_on_the_results": {"notes": ["Holes, whose edge lies at the zone-boundary point k = (0.5, 0, −0.5): 6.34 mₑ along b, 22.3 at 16° from a and 54 at 16° from the normal to the ab plane, with a harmonic mean of 13.6. Their density-of-states mass, with all bands and valleys, is 15.2 mₑ. At the edge's own wavevector, the next band lies 0.31 eV lower. Among the states within 0.1 eV of the edge, that vertical distance falls to zero."]}, "run_times": {"this_property": ["r²SCAN single point with band energies, 6 runs (16 atoms, 36 k-points): from 7 s (bands at 42 k-points) to 18 s (bands at 320 k-points) on 16 vCPUs (Intel Xeon), summing to 79 s.", "r²SCAN single point with band energies (16 atoms, 36 k-points, bands at 1 k-point): 11 s on 4 vCPUs (Intel Xeon).", "BoltzTraP2, band interpolation and Boltzmann transport (16 atoms, 5 bands, 563 irreducible k-points): 27 s on 4 vCPUs (AMD EPYC).", "Together these used 24 vCPU-minutes."]}}